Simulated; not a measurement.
{"film": "amorphous In–Zn oxide (In:Zn = 1:1)", "defect": "one Cl in place of an O", "method": "Plane-wave PAW DFT in our DFT code, at the one k-point (¼, ¼, ¼) and at the film's own fixed lattice. r²SCAN found the structures, with the middle of a smooth cutoff at 330 eV in the searches and then at 540 eV. HSE06, DD-PBE0 and HISS are single points at those structures, at 510 eV. DD-PBE0 has 1/ε∞ = 0.248 of exact exchange, by the film's calculated ε∞, and HISS is a double range-separated hybrid. An even number of electrons was relaxed without spin, and then tested for a lower magnetic state in r²SCAN, but not in the hybrids. \"HSE06, relaxed\" is no single point, but has each structure converged again in HSE06. At each charge DFT relaxed starting structures about the site. Where a first round of those gave a form of the wanted sort, with an even number of electrons, a learned potential proposed more. The lowest form of that sort was taken, which needn't be the lowest in the cell. Where hops were searched, it then settled, step by step, into any lower minimum that it reaches with its charge kept, either over less than 0.2 eV or, if that minimum is no hop away, by a way no higher than its lowest hop. The film wasn't annealed about it. At +1 it's the ion Cl⁻ at the chosen O's site, or within 2.5 Å of it. At −1, r²SCAN searched for a form that traps two further electrons on metals, of which one lies within 4.2 Å of that site or of the ion. Where there is none, or the level (+1/−1) lies over the conduction edge, it's a shallow donor as far as this search shows, and any such trap is at most metastable. Its starts had the ion at or beside its site, so that form and level are for an ion that has had no time to diffuse away. Parting into a neutral vacancy and a distant ion is often lower, and is estimated apart, where both were calculated. That adds the vacancy's formation energy to that of the added ion that is its cell's lowest in r²SCAN, with no interaction or barrier. Charge 0 wasn't searched, since all three traps of one electron that we tested gave it to the band in a larger cell. A formation energy has the Fermi level at the same method's conduction edge, counts Cl from ½Cl₂ and O from ½O₂ at rest, and has Kumagai and Oba's correction for a charge's images. A level (q/q′) is the Fermi level at which those charges' lowest forms tie. Unless they say otherwise, levels are counted from the same method's conduction edge in the perfect cell, with its atoms at rest, so a positive one is in the band. The valence edge is that cell's highest filled level, and a level under it means that the holes would rather be in the band. Two charges' forms may lie at different places, and what is calculated from both then includes the energy of that move. A site that has no such form, as one that traps nothing, has no value. Two sites that lead to one form count once. Each quantity is over the sites that have it in all the methods shown, if there are at least four, and a method that lacks over a fifth of its sites isn't shown. Any groups are by the metals about the defect's anion, or for a level or a filling about the O that was taken out.", "film's_making": "The film is modelled by 7 cubic, periodic and stoichiometric cells of 162 atoms, with no surface and no hydrogen of their own. A learned potential cooled each from a melt, at 10 K/ps from 1,900 to 700 K, at no pressure. 5 more of this film's cells were dropped for beginning to crystallise. r²SCAN relaxed the cells to zero pressure, though a cube keeps a shear stress of about 1 GPa, and aged them: it put a vacancy (neutral, and +2) or a proton at each O, or a hydride beside each metal atom, relaxed, undid that and relaxed again, and kept any form that was over 0.04 eV lower with no O–O or metal–metal bond. A wider search can still find lower ones. A sputtered or ALD film isn't made so, and its structure may differ.", "known_errors": {"levels": "At 30 sites of ten such defects in three compositions, r²SCAN's search was repeated with up to twice the starts and other random shakes. Of their 55 forms, 51 kept their energy within 0.05 eV. The other four differed by 0.3 to 0.5 eV (20 to 35% of r²SCAN's mean gap), two each way, so a search can miss a lower form. The two that fell were among the five traps beside F or Cl, so the level (+1/−1) may well be too high, there by 0.15 eV. In cells four times as large, relaxed again in r²SCAN at the lower cutoff and with no new search, 55 formation energies moved by 0.13 eV, and 39 levels by 0.12 (root mean squares; both about 9% of that gap). Those of charged added O, of two holes and of two trapped electrons moved by up to 0.5. At the same structures, 16 r²SCAN levels differed in VASP by 0.04 eV, and 47 formation energies by 0.08 (root mean squares; 3 and 6% of that gap). At 15 sites this defect's formation energy at +1 was higher there, by 0.13 eV (9%) on average, for a reason that we haven't traced. From each method's conduction edge, 27 two-electron levels of added O, and of N, F or Cl in an O's place, lay on average 0.60 eV higher in r²SCAN than in the RPA with G₀W₀'s edge, and 0.42 higher in HSE06 (20 and 14% of G₀W₀'s gap). DD-PBE0's and HISS's differed from the RPA's by 2 and 4% of it (root mean squares)."}, "lab_check": {"levels": "No energy or level of this defect in an amorphous film was compared with a measurement, so those and their trends with composition are unchecked. In crystals, the enthalpies of making ZnCl₂, GaCl₃ and InCl₃ from their metals' oxides and Cl₂, with O₂ given off, were compared with measured ones, at 298 K and with r²SCAN's harmonic modes. HSE06's were 0.06 eV off for each Cl (a root mean square; 25% of these small enthalpies), within our bar of 0.2 eV, r²SCAN's 28%, DD-PBE0's 24% and HISS's 9%. HSE06's changes between metals were off by 12% of the measured changes, within our bar of 50%. None has dispersion, which would lower these open crystals, so errors may cancel there. HSE06's gap of amorphous InGaZnO₄ is 21% under measured ones, and DD-PBE0's and HISS's are 8 to 9% over."}, "density_g/cm³": 6.32, "sites": "7 in 7 cells, each an O that was chosen at random, apart from its cell's others", "of_which_are_in_a_lower_form_of_their_cell,_to_which_the_defect_led,_and_needn't_be_typical": 1, "of_which_had_their_hops_searched,_and_so_could_settle_lower": 7, "mean_gap_eV": {"r²SCAN": 0.91, "HSE06": 1.98, "DD-PBE0": 2.65, "HISS": 2.87, "HSE06, relaxed": 2.04}, "sites_with_a_form_from_r²SCAN's_search,_by_charge": {"+1": 7, "−1": 6}, "sites_with_no_trap_for_further_electrons_at_the_defect_in_r²SCAN,_which_alone_searched_them": 1, "sites_with_both_even_charges,_by_the_stablest_at_the_conduction_edge": {"r²SCAN": {"+1": 6}, "HSE06": {"+1": 6}, "DD-PBE0": {"+1": 6}, "HISS": {"+1": 6}, "HSE06, relaxed": {"+1": 5}}, "the level (+1/−1) from the conduction edge, in eV": {"sites": 5, "mean": {"r²SCAN": 1.37, "HSE06": 1.22, "DD-PBE0": 0.93, "HISS": 0.99, "HSE06, relaxed": 1.16}, "standard_deviation": {"r²SCAN": 0.39, "HSE06": 0.39, "DD-PBE0": 0.39, "HISS": 0.4, "HSE06, relaxed": 0.39}, "least": {"r²SCAN": 0.91, "HSE06": 0.71, "DD-PBE0": 0.41, "HISS": 0.44, "HSE06, relaxed": 0.66}, "most": {"r²SCAN": 1.97, "HSE06": 1.79, "DD-PBE0": 1.51, "HISS": 1.56, "HSE06, relaxed": 1.75}, "note": "It leaves out the 1 at which r²SCAN found no trap. At 5 of the 5 the trap is shallow in r²SCAN, and a larger cell may not hold it."}, "the formation energy at charge +1, in eV": {"sites": 7, "mean": {"r²SCAN": 0.89, "HSE06": 1.09, "DD-PBE0": 1.38, "HISS": 1.44, "HSE06, relaxed": 1.13}, "standard_deviation": {"r²SCAN": 0.32, "HSE06": 0.37, "DD-PBE0": 0.37, "HISS": 0.46, "HSE06, relaxed": 0.37}, "least": {"r²SCAN": 0.6, "HSE06": 0.62, "DD-PBE0": 0.93, "HISS": 0.68, "HSE06, relaxed": 0.67}, "most": {"r²SCAN": 1.43, "HSE06": 1.72, "DD-PBE0": 2.01, "HISS": 2.14, "HSE06, relaxed": 1.75}, "note": "At 1 of the 7 sites r²SCAN found no trap for further electrons at the defect."}, "the formation energy at charge −1, in eV": {"sites": 5, "mean": {"r²SCAN": 3.64, "HSE06": 3.53, "DD-PBE0": 3.24, "HISS": 3.4, "HSE06, relaxed": 3.45}, "standard_deviation": {"r²SCAN": 0.84, "HSE06": 0.85, "DD-PBE0": 0.84, "HISS": 0.86, "HSE06, relaxed": 0.86}, "least": {"r²SCAN": 2.5, "HSE06": 2.43, "DD-PBE0": 2.13, "HISS": 2.41, "HSE06, relaxed": 2.37}, "most": {"r²SCAN": 4.53, "HSE06": 4.38, "DD-PBE0": 4.09, "HISS": 4.24, "HSE06, relaxed": 4.32}, "note": "Those that have it needn't be typical. At 1 of the 7 sites r²SCAN found no trap for further electrons at the defect. At 5 of the 5 the trap is shallow in r²SCAN, and a larger cell may not hold it."}, "the Fermi level at which the ion at charge +1 would take two electrons and part into a neutral vacancy and a distant ion, from the conduction edge, in eV": {"sites": 4, "mean": {"r²SCAN": 0.87, "HSE06": 0.76, "DD-PBE0": 0.46, "HISS": 0.61, "HSE06, relaxed": 0.71}, "standard_deviation": {"r²SCAN": 0.13, "HSE06": 0.19, "DD-PBE0": 0.18, "HISS": 0.27, "HSE06, relaxed": 0.19}, "least": {"r²SCAN": 0.68, "HSE06": 0.51, "DD-PBE0": 0.23, "HISS": 0.33, "HSE06, relaxed": 0.47}, "most": {"r²SCAN": 0.97, "HSE06": 0.97, "DD-PBE0": 0.67, "HISS": 0.98, "HSE06, relaxed": 0.92}, "note": "Those that have it needn't be typical. At 1 of the 4 the vacancy is shallow in r²SCAN."}, "the energy of filling the same site's vacancy from ½Cl₂, from charge 0 to +1, with electrons at the conduction edge, in eV": {"sites": 4, "mean": {"r²SCAN": -2.47, "HSE06": -2.05, "DD-PBE0": -1.78, "HISS": -2.26, "HSE06, relaxed": -2.0}, "standard_deviation": {"r²SCAN": 0.37, "HSE06": 0.45, "DD-PBE0": 0.44, "HISS": 0.57, "HSE06, relaxed": 0.45}, "least": {"r²SCAN": -2.85, "HSE06": -2.53, "DD-PBE0": -2.24, "HISS": -2.99, "HSE06, relaxed": -2.48}, "most": {"r²SCAN": -2.02, "HSE06": -1.55, "DD-PBE0": -1.31, "HISS": -1.81, "HSE06, relaxed": -1.5}, "note": "Those that have it needn't be typical."}, "the energy of filling the same site's vacancy from ½Cl₂, from charge +2 to +1, with electrons at the conduction edge, in eV": {"sites": 5, "mean": {"r²SCAN": -1.72, "HSE06": -1.66, "DD-PBE0": -1.97, "HISS": -2.43, "HSE06, relaxed": -1.69}, "standard_deviation": {"r²SCAN": 0.46, "HSE06": 0.57, "DD-PBE0": 0.57, "HISS": 0.75, "HSE06, relaxed": 0.54}, "least": {"r²SCAN": -2.34, "HSE06": -2.5, "DD-PBE0": -2.81, "HISS": -3.61, "HSE06, relaxed": -2.48}, "most": {"r²SCAN": -1.05, "HSE06": -0.91, "DD-PBE0": -1.23, "HISS": -1.54, "HSE06, relaxed": -0.98}, "note": "Those that have it needn't be typical."}}